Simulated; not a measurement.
{"formula": "CeIr2", "space_group": "Fd-3m", "property": "a calculation that gave no result", "of": "relaxed structure and ground state", "method": {"name": "LAK", "program": "VASP 6.6.1", "in_general": "The crystal is relaxed with density functional theory in VASP, a plane-wave PAW code, using LAK, a meta-GGA functional, with spin. DFT starts from a learned potential's guess (PET-MAD or PET-OMat) where that lies near the starting structure, and from the starting structure too where the guess goes far. A few collinear magnetic orders are tried wherever a moment survives, and the relaxation keeps the starting symmetry unless such an order lowers it. All this is at 0 K, for perfectly ordered crystals, without zero-point energy, spin–orbit coupling, a Hubbard U or long-range dispersion forces. VASP gives the energies, forces and stresses, and our own optimiser moves the atoms and the cell, with the stress corrected for the finite cutoff."}, "notes": ["Its times may leave out other runs that it had begun."], "structure": {"relaxed_in": null, "starting_structure": "a calculated one from the Materials Project", "before_relaxation": {"space_group": "Fd-3m", "origin_choice": 2, "cell": {"a": 7.595}, "sites": [["Ce", "8a", 0.125, 0.125, 0.125], ["Ir", "16d", 0.5, 0.5, 0.5]]}}, "notes_on_the_results": {"notes": ["The electrons settled in another state when the bands were calculated."]}, "run_times": {"this_calculation": ["VASP, LAK single point, 11 runs: from 2.8 min (6 atoms, 4×4×4 k-mesh, spin-polarised, light settings) to 79 min (12 atoms, 108 k-points, spin-polarised, light settings) on 4 vCPUs (AMD EPYC), summing to 3.8 h.", "VASP, LAK single point (24 atoms, 64 k-points, spin-polarised, light settings): 65 min on 16 vCPUs (Intel Xeon).", "The learned potential PET-OMat, finite-difference Hessian to precondition DFT's relaxation, 3 runs (6 atoms): 10 to 14 s each on 4 vCPUs (AMD EPYC), summing to 37 s.", "VASP, LAK relaxation, 2 runs (6 atoms, 6×6×6 k-mesh): 8.7 min (3 steps) and 12 min (spin-polarised, 4 steps) on 4 vCPUs (AMD EPYC).", "VASP, LAK relaxation (6 atoms, 432 k-points, spin-polarised, 3 steps): 17 min on 16 vCPUs (AMD EPYC).", "VASP, LAK single point with band energies, 3 runs (6 atoms, 432 k-points, bands at 45 k-points, spin-polarised): 3.3 to 6.0 min each on 16 vCPUs, summing to 14 min.", "Together these used 42 vCPU-hours."]}}